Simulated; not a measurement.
{"formula": "CrCoPt2", "space_group": "I4/mmm", "property": "altermagnetism and spin splitting", "method": {"name": "r²SCAN", "program": "dft", "known_error": "Its classing of a given order agreed with a second analysis for all 137 antiferromagnets in our tests, so it is as sure as the calculated order and structure."}, "notes": ["The values leave out spin–orbit coupling.", "The remaining notes are on the crystal's structure and ground state.", "r²SCAN puts the magnetic metals Cr, Fe and Co too low in energy beside many of their compounds, so one that has been made can seem unstable, most of all where that element is among its competing phases.", "r²SCAN can give a metal moments that are too large, or that the real one lacks, and can choose the wrong order."], "caution": "The crystal's structure or ground state is in some doubt; see the notes after the results.", "structure": {"cell": {"a": 3.842, "c": 7.513}, "sites": [["Cr", "2a", 0, 0, 0], ["Co", "2b", 0, 0, 0.5], ["Pt", "4d", 0, 0.5, 0.25]], "relaxed_in": "r²SCAN", "starting_structure": "a calculated one from the Alexandria database"}, "values": {"is_altermagnet": false, "largest_spin_moment_within_a_sphere_μB": 2.97}, "ground_state": {"method": "r²SCAN", "program": "dft", "energy_above_hull_meV_per_atom": 58, "magnetic_order": "antiferromagnetic", "kind_of_order_is_decided_in_this_method": false}, "notes_on_the_results": {"notes": ["In the calculated order, spins are opposed in half of the Co–Cr pairs at 2.72 Å and in none at 3.76 Å. The real crystal's pattern can be another.", "It isn't an altermagnet, since a translation takes one spin's atoms to the other's, which makes the two spins' bands the same at every k-point. None of the orders that were searched is one.", "The remaining notes are on the crystal's structure and ground state.", "Another structure of this formula, one from the Materials Project in space group P4/mmm, lies 12 meV per atom below the crystal.", "The magnetic order is undecided, since the lowest states are too close to rank with confidence.", "In its magnetic order, a distortion strains the crystal by up to 0.2%, which is averaged out in the structure that is given."]}}